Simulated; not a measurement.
{"formula": "Ba3Mn2O8", "space_group": "R-3m", "property": "surface energy and band edges", "of": {"face": "(0 0 0 1)", "termination": "Ba, with 3 O at 0.55 Å beneath it as cut"}, "method": {"name": "r²SCAN+U (U = 1.7 eV on Mn) on a slab, with HSE06 for the band edges that are marked so", "program": "dft", "known_error": "Magnets with a gap are untested, and on ten faces of other crystals ionisation energies were on average 0.8 eV too low in r²SCAN and 0.4 eV off in HSE06, and up to 1.7 and 1.1 too low. No slab in those tests had a U."}, "notes": ["The slab was started in the crystal's magnetic order, and no other was tried at the face.", "The band edges are the crystal's own, and leave out the face's states in the gap.", "The moments are sizes, for each element's outermost atoms, however deep those lie. Each is within a sphere whose radius is about 0.4 of its atom's shortest bond, so a change in that bond at the face changes the value by that alone.", "The cut breaks 21.2 Ba–O (2.84 Å) bonds per nm², for the two new faces together.", "In the slab's middle, the orbitals that have a U started from the crystal's own filling. Near its faces they went on from a thinner slab's, which had started from that too. The free atoms were slightly shaken. The outer ions' other fillings weren't searched, and one may lie lower.", "The slab is bare and stoichiometric. A learned potential (PET-OMat) chose its cut and starting positions, from which r²SCAN+U relaxed it, with its middle held. A reconstruction may have been missed.", "The remaining notes are on the crystal's structure and ground state.", "In our tests on oxides, the gap in r²SCAN with a U missed measured ones by 0.5 eV on average, and was about as often too wide as too narrow.", "r²SCAN+U can choose the wrong magnetic order, or give one to a crystal that really has none."], "caution": "Some of these results are doubtful; see the notes after them.", "values": {"surface_energy_J_per_m2": 0.5, "ionisation_energy_eV": 3.61, "electron_affinity_eV": 1.48, "ionisation_energy_hse06_eV": 4.55, "electron_affinity_hse06_eV": 1.05, "gap_at_face_eV": 1.88, "filled_surface_states_above_valence_top_eV": 0.25, "tensile_surface_stress_averaged_over_directions_N_per_m": 0.6, "outer_atoms_move_out_from_slab_middle_A": {"Ba": -0.14}, "moment_within_spheres_of_topmost_atoms_μB": {"Mn": 1.54}, "their_moment_within_spheres_in_the_crystal_μB": {"Mn": 1.53}}, "structure": {"cell": {"a": 5.718, "c": 21.442}, "sites": [["Ba", "3a", 0, 0, 0], ["Ba", "6c", 0, 0, 0.2069], ["Mn", "6c", 0, 0, 0.4071], ["O", "6c", 0, 0, 0.329], ["O", "18h", 0.1608, 0.8392, 0.5657]], "relaxed_in": "r²SCAN+U (U = 1.7 eV on Mn)", "starting_structure": "a measured one from the Crystallography Open Database", "slab": {"atoms": 39, "thickness_A": 21.4, "surface_cell": {"a": 5.72, "b": 5.72, "gamma": 120.0}}}, "ground_state": {"method": "r²SCAN+U", "program": "dft", "energy_above_hull_meV_per_atom": 0, "magnetic_order": "antiferromagnetic"}, "notes_on_the_results": {"notes": ["In HSE06 the crystal and the slab may have their open shells in different states, so its band edges are less sure."]}, "run_times": {"this_property": ["The learned potential PET-OMat, first guess at the structure, which DFT may not use (13 atoms): 8 s on 4 vCPUs (Intel Xeon).", "The learned potential PET-OMat, screening and relaxations of candidate slabs, 3 runs (at most 96 atoms): from 1.7 min (1 face) to 7.1 min (13 faces) on 16 vCPUs (AMD EPYC), summing to 11 min.", "r²SCAN+U relaxation in a fixed cell, 9 runs (spin-polarised): from 20 s (13 atoms, 4×4×4 k-mesh, 5 steps) to 6.9 min (130 atoms, 6 k-points, cell with vacuum, 7 steps) on 16 vCPUs (AMD EPYC), summing to 16 min.", "r²SCAN+U single point, 2 runs (13 atoms, spin-polarised): 17 s (4×4×4 k-mesh) and 35 s (72 k-points) on 4 vCPUs (AMD EPYC).", "r²SCAN+U single point, 10 runs (spin-polarised): from 15 s (26 atoms, 9 k-points, cell with vacuum) to 3.6 min (130 atoms, 6 k-points, cell with vacuum) on 16 vCPUs (AMD EPYC), summing to 11 min.", "r²SCAN+U single point with band energies, 3 runs (spin-polarised, cell with vacuum): from 2.2 min (39 atoms, 16 k-points, bands at 38 k-points) to 9.4 min (130 atoms, 6 k-points, bands at 17 k-points) on 16 vCPUs (AMD EPYC), summing to 15 min.", "r²SCAN+U single point with band energies (13 atoms, 49 k-points, bands at 1 k-point, spin-polarised): 14 s on 4 vCPUs (AMD EPYC).", "HSE06 single point with band energies (13 atoms, 49 k-points, bands at 4 k-points, spin-polarised): 49 s on 16 vCPUs (AMD EPYC).", "HSE06 single point, 2 runs (spin-polarised, cell with vacuum): 20 min (26 atoms, 9 k-points) and 36 min (39 atoms, 6 k-points) on 16 vCPUs (AMD EPYC).", "HSE06 single point (78 atoms, 4 k-points, spin-polarised, cell with vacuum): 2.7 h on 32 vCPUs (AMD EPYC).", "Together these used 116 vCPU-hours.", "These runs were for 3 cuts of its faces together."]}}